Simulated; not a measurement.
{"material": "amorphous Si₉₅Sr₅ oxynitride with 93% N", "nominal_atomic_percent": {"N": 53.1, "O": 4.0, "Si": 40.75, "Sr": 2.14}, "how_its_cells_were_made": "The learned potential PET-MAD-S 1.6 cooled 6 melts of about 98 atoms (starting temperature 3500 to 4300 K) at 78 to 95 K/ps, with its pressure corrected to DFT's, to 45% of their starting temperature, and then to 300 K in a few ps. VASP, in r²SCAN+rVV10 without spin, then relaxed each glass's atoms and volume at 0 K. Springs kept the hot anions from pairing. So fast a quench leaves more disorder than a real glass has, and the composition may really crystallise or unmix.", "cell": "Number 4 of 6. One cell's values scatter about the glass's.", "atoms_in_the_cell": {"N": 52, "O": 4, "Si": 40, "Sr": 2}, "structure": {"method": "A learned potential's quench, last relaxed in r²SCAN+rVV10 by our DFT code.", "cubic_cell_side_angstrom": 10.543, "positions_angstrom": {"N": [[1.21, 0.35, 2.1], [0.9, 4.28, 10.27], [7.91, 10.3, 9.06], [5.06, 2.72, 3.17], [6.26, 7.96, 9.15], [10.28, 8.45, 2.54], [7.16, 9.14, 1.11], [2.5, 5.76, 8.18], [2.85, 8.2, 9.45], [0.28, 6.92, 9.04], [2.51, 4.44, 2.39], [3.15, 1.92, 1.33], [8.18, 9.98, 3.63], [1.09, 3.41, 7.93], [6.57, 6.32, 0.81], [2.05, 3.95, 5.25], [4.63, 2.55, 5.86], [6.76, 6.58, 5.38], [7.34, 3.65, 6.64], [0.19, 0.52, 7.75], [5.07, 4.01, 0.93], [9.39, 0.37, 1.37], [3.31, 0.63, 4.08], [8.02, 7.19, 2.93], [3.92, 5.52, 4.71], [9.34, 7.81, 5.17], [4.61, 9.92, 7.91], [10.21, 5.49, 1.94], [9.91, 2.83, 5.93], [6.91, 8.92, 6.64], [0.21, 5.59, 6.48], [1.18, 6.5, 3.94], [4.03, 9.82, 2.04], [6.12, 3.14, 8.76], [4.52, 4.56, 7.09], [4.55, 8.17, 4.2], [5.78, 0.28, 4.51], [1.65, 7.13, 1.11], [8.59, 7.65, 10.35], [7.66, 3.75, 1.86], [8.24, 0.71, 6.37], [10.44, 3.08, 2.12], [0.68, 1.74, 10.3], [7.93, 5.34, 9.1], [4.64, 7.26, 6.92], [9.08, 2.72, 8.6], [2.54, 0.45, 9.35], [7.68, 2.19, 4.2], [8.65, 4.71, 4.19], [4.98, 5.61, 9.36], [0.48, 9.38, 10.35], [3.33, 3.28, 9.54]], "O": [[6.84, 1.16, 1.85], [8.68, 7.25, 7.58], [6.1, 5.38, 3.16], [1.27, 7.79, 6.47]], "Si": [[7.49, 8.97, 9.93], [1.34, 7.85, 10.16], [3.51, 9.64, 9.09], [4.94, 6.91, 5.21], [4.92, 3.91, 9.76], [0.67, 3.91, 6.32], [6.78, 2.5, 2.76], [2.9, 0.48, 2.36], [3.72, 4.08, 5.7], [2.09, 4.33, 8.98], [0.06, 3.07, 9.29], [7.71, 7.5, 1.3], [4.58, 9.74, 3.68], [7.91, 7.57, 6.21], [4.17, 5.98, 7.91], [6.5, 6.32, 9.63], [5.68, 3.32, 7.05], [8.38, 3.37, 5.27], [7.47, 0.54, 4.75], [0.55, 6.93, 2.34], [9.13, 6.69, 9.05], [7.42, 5.94, 3.96], [0.28, 6.91, 5.37], [0.76, 0.21, 9.32], [5.53, 8.52, 7.66], [0.08, 1.53, 1.49], [9.58, 1.61, 7.17], [9.2, 4.23, 2.57], [7.68, 10.16, 7.48], [2.37, 5.21, 3.99], [4.69, 1.6, 4.46], [8.95, 8.46, 3.63], [3.91, 3.31, 2.0], [7.73, 3.76, 8.37], [1.12, 6.56, 7.62], [2.6, 1.88, 10.27], [7.85, 10.46, 1.94], [0.12, 9.7, 1.46], [6.37, 4.87, 1.63], [0.93, 4.39, 1.45]], "Sr": [[4.11, 7.48, 1.39], [2.32, 10.2, 6.28]]}}, "density": {"method": "The volume that VASP's r²SCAN+rVV10 gave after the learned potential's quench.", "known_error": "It was 4% from the measured density (root mean square) in 45 oxide glasses and dense films.", "g_per_cm3": 2.96}, "thermal_conductivity": {"method": "Calculated by the harmonic theory of Allen and Feldman, in r²SCAN+rVV10 without spin, by our plane-wave PAW DFT code. That relaxed the cell's atoms again at its volume, to 0.003 eV/Å, and found its force constants by perturbation theory, at 500 eV and Γ. They were interpolated to 4×4×4 wavevectors, with the long-ranged forces of the Born charges. A mode's diffusivity sums its couplings to the others by the heat flux, and we gave that sum's delta function a Gaussian's standard deviation of 1.9 meV, which is four spacings of the lower half of the modes. The modes have Bose–Einstein statistics, and the structure is frozen at every temperature. Anharmonicity, the long free paths of sound waves, any electrons' heat and a film's interfaces are left out.", "known_error": "It usually reads low, and it failed its check on films. For about 55 bulk oxide glasses at room temperature, it gave a median 0.8 of the measured value, and 0.65 to 1.1 for eight in ten. About a quarter of those were measured as diffusivities, which we multiplied by our own heat capacities. For 19 oxide and nitride films the median was 0.8 too, but that range was 0.5 to 1.6, and it predicted the changes between one laboratory's films no better than assuming none. In–Zn and In–Ga–Zn oxides read 0.45 to 0.75, and no oxide of Hf or Zr could be checked. Other temperatures are nearly unchecked, and the cold values can be much lower still, as Si₃N₄'s was at 100 K.", "cautions": ["Some of these results are doubtful; see the notes after them."], "at_300_k_w_per_m_k": 1.21, "along_x_y_and_z_at_300_k_w_per_m_k": [1.18, 1.17, 1.27], "by_temperature_w_per_m_k": {"100 K": 0.432, "150 K": 0.707, "200 K": 0.921, "250 K": 1.08, "300 K": 1.21, "400 K": 1.37, "500 K": 1.48, "600 K": 1.54}, "notes_on_the_results": {"cautions": ["In this cell, the Bragg reflections are near or over our limit for a glass, so there may be some crystalline order."]}}, "dielectric_response": {"method": "Perturbation theory in r²SCAN+rVV10 by our DFT code, on a shifted 2×2×2 mesh, with the ions' part from the harmonic modes at Γ. One soft mode can dominate that part in a cell.", "known_error": "These weren't themselves checked against measurements. In 356 oxide cells both constants were a median 2% above those of a method in VASP, whose static constant erred by about 25% against measured oxides. That one was 1.6 to 1.8 times too high for five of nine films with much La or Zr, and only 0.4 to 0.6 of the four highest measured constants, those of Nb₂O₅, SrTa₂O₆, LaLuO₃ and a bismuth borate.", "electronic_dielectric_constant": 3.81, "static_dielectric_constant": 8.29, "mean_born_charges_e": {"N": -2.39, "O": -1.96, "Si": 3.17, "Sr": 2.57}}, "run_times": ["r²SCAN+rVV10 relaxation, perturbation theory with a field and Allen–Feldman sums in our DFT code (98 atoms): 348 s on 16 vCPUs (AMD EPYC)."]}